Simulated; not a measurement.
{"formula": "NbVCu2Ge4", "space_group": "P4mm", "property": "altermagnetism and spin splitting", "method": {"name": "r²SCAN", "program": "dft", "known_error": "Its classing of a given order agreed with a second analysis for all 137 antiferromagnets in our tests, so it is as sure as the calculated order and structure."}, "caution": "The crystal's structure or ground state is in some doubt; see the notes after the results.", "structure": {"cell": {"a": 3.637, "c": 8.797}, "sites": [["Nb", "1a", 0, 0, 0], ["V", "1b", 0.5, 0.5, 0.4516], ["Cu", "2c", 0.5, 0, 0.7178], ["Ge", "1a", 0, 0, 0.5315], ["Ge", "1b", 0.5, 0.5, 0.9064], ["Ge", "2c", 0.5, 0, 0.233]], "relaxed_in": "r²SCAN", "starting_structure": "a calculated one from the Open Quantum Materials Database"}, "values": {"is_altermagnet": false, "largest_spin_moment_within_a_sphere_μB": 0.25}, "ground_state": {"method": "r²SCAN", "program": "dft", "energy_above_hull_meV_per_atom": 36, "magnetic_order": "antiferromagnetic", "kind_of_order_is_decided_in_this_method": false}, "notes_on_the_results": {"notes": ["In the calculated order, spins are parallel out to 8.13 Å, and opposed in all of the V–V pairs at 8.80 Å and in all at 9.52 Å. The real crystal's pattern can be another.", "It isn't an altermagnet, since a translation takes one spin's atoms to the other's, which makes the two spins' bands the same at every k-point. None of the orders that were searched is one.", "The remaining notes are on the crystal's structure and ground state.", "The magnetic order is undecided, since the lowest states are too close to rank with confidence. DFT often gives a metal weak moments that the real one lacks, so this one's may not be real."]}}